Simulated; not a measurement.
{"formula": "Y2Mn12P7", "space_group": "P-6", "property": "magnetic ground state among collinear orders", "method": {"name": "r²SCAN", "program": "dft", "known_error": "On metals of V to Ni other than oxides and halides in our tests, it told rightly whether a magnet has a net moment or is an antiferromagnet in 82 of 96, made strong magnets' net moments 14% too large on average, and gave moments to 13 of 22 that have no magnetic order. Its competing phases and elements may have used any of our builds. Put on one zero, their energies agreed within 0.13 meV per atom in nine of ten, but about one magnetic run in fifty ended in another state."}, "notes": ["The moments are spins alone, and a site's is that within a sphere whose radius is about 0.4 of its atom's shortest bond.", "A label such as Mn1 counts that element's sites, in the structure's order.", "Plain r²SCAN's moments in the antiferromagnetic metals that we tested were about right where the measured ones are large, but 1 to 2 μB too high where those are about 2 μB or less. Plain r²SCAN also gives moments, small or large, to many metals that have no magnetic order.", "r²SCAN's large moments on Mn made several metals' volumes over 5% too large in our tests."], "caution": "Some of these results are doubtful; see the notes after them.", "structure": {"cell": {"a": 9.651, "c": 3.679}, "sites": [["Y", "1a", 0, 0, 0], ["Y", "1d", "1/3", "2/3", 0.5], ["Mn", "3j", 0.0984, 0.3821, 0], ["Mn", "3j", 0.3919, 0.2177, 0], ["Mn", "3k", 0.051, 0.7644, 0.5], ["Mn", "3k", 0.5358, 0.1047, 0.5], ["P", "1e", "2/3", "1/3", 0], ["P", "3j", 0.083, 0.6209, 0], ["P", "3k", 0.2489, 0.0445, 0.5]], "relaxed_in": "r²SCAN", "starting_structure": "a calculated one from the Alexandria database"}, "values": {"magnetic_order": "antiferromagnetic", "kind_of_order_is_decided_in_this_method": true, "net_moment_μB_per_formula_unit": 0.0, "site_moments_μB": {"Mn1": [3.08, -3.08, 3.03, -3.03], "Mn2": [2.85, -2.85, 2.81, -2.81], "Mn3": [2.91, -2.91, 2.85, -2.85], "Mn4": [3.74, -3.74, 3.69, -3.69], "P1": [0.05, -0.05]}, "list_of_orders": [{"order": "the ground state's order (spins opposed in none of the Mn2–Mn3 pairs at 2.66 Å, all of the Mn1–Mn2 pairs at 2.68 Å and all of the Mn3–Mn4 pairs at 2.79 Å)", "energy_meV_per_magnetic_atom": -122}, {"order": "spins opposed in none of the Mn2–Mn3 pairs at 2.66 Å, 2/3 of the Mn1–Mn2 pairs at 2.68 Å and all of the Mn3–Mn4 pairs at 2.79 Å", "energy_meV_per_magnetic_atom": -117}, {"order": "spins opposed in none of the Mn2–Mn3 pairs at 2.66 Å, none of the Mn1–Mn2 pairs at 2.68 Å and all of the Mn3–Mn4 pairs at 2.79 Å", "energy_meV_per_magnetic_atom": -62}, {"order": "spins opposed in all of the Mn2–Mn3 pairs at 2.66 Å, all of the Mn1–Mn2 pairs at 2.68 Å and none of the Mn3–Mn4 pairs at 2.79 Å", "energy_meV_per_magnetic_atom": -39}, {"order": "parallel spins", "energy_meV_per_magnetic_atom": 0}]}, "ground_state": {"method": "r²SCAN", "program": "dft", "energy_above_hull_meV_per_atom": 0}, "notes_on_the_results": {"notes": ["By their coarse meshes of k-points, the list's energies can be several meV off.", "Spins are parallel out to 2.67 Å, and opposed in 1/3 of the Mn1–Mn3 pairs at 2.68 Å and in all of the Mn1–Mn2 pairs at 2.69 Å.", "This is the lowest state found from 97 collinear starts. The list's distances and energies, per Mn, are from rougher runs with fewer k-points, on one structure close to the final one. With the two compared states relaxed and with the full k-points, this state lies 84 meV per Mn below parallel spins. The list leaves out further states, from −31 up.", "By our own fit to the orders' energies, the couplings compete. So a non-collinear order, which this search leaves out, is likely to be lower.", "In its magnetic order, a distortion strains the crystal by up to 0.2% and shifts atoms by up to 0.04 Å, which is averaged out in the structure that is given."]}}